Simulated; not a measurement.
{"property": "XPS core-level shifts at a defect", "host": "SiGe, ordered as zinc blende (the real alloy is random)", "formula": "SiGe", "space_group": "F-43m", "defect": "an interstitial F", "symbol": "F_i(+1)", "charge": 1, "series": ["Core-level shifts of F in SiGe, ordered as zinc blende (the real alloy is random)", "Core-level shifts of the host's atoms around an interstitial guest in SiGe, ordered as zinc blende (the real alloy is random)"], "method": "Every value is calculated by DFT, and not measured, in the plane-wave PAW program VASP 6.6.1. The cell has 216 sites, on a lattice from r²SCAN in our DFT code, with one mean-value k-point, a cutoff of 410 eV, a finer grid for the density than usual and the PAW files F, Ge_GW and Si_GW. The Ge that gets a hole has Ge_d_GW instead, whose d shell is in the valence, both with the hole and without, but not in the relaxation or the table of atoms. The start is the lowest state of this charge in an earlier search of many sites, shapes and spins, in r²SCAN and HSE06. Its relaxation is in the meta-GGA r²SCAN, as a closed shell. That state's bonds, charges and core levels are used to choose at most three atoms, within 5.5 Å of the defect. On that structure, r²SCAN, the screened hybrid HSE06 and the GGA PBEsol give each one's binding energy as the difference of two total energies (ΔSCF), without and with a whole core hole. Its electron leaves the cell, the valence electrons relax, and the atoms and the other core electrons are held. The hole has no spin, and there is no spin–orbit coupling. Such an energy holds a constant of the PAW file, so only its shift is given, from a reference in the same supercell. Our own code aligns each cell with the perfect one by its far atoms' core levels, and takes out the potential of a charged defect's images, as Kumagai and Oba's point charges (Phys. Rev. B 89, 195205) in the crystal's calculated static permittivity. Bader charges are from critic2, with the smooth valence density summed in the whole density's basins, so they can differ from all-electron ones. The warm-ups start from neutral atoms' density, which in a charged cell draws a harmless warning from VASP's mixer (BRMIX).", "definitions": "A positive shift is to a higher binding energy. It's that between two peaks of one sample, with one Fermi level, in the limit of few defects. A defect that moves the Fermi level also moves all the peaks together, which isn't counted. A charged defect's own potential is counted, with no screening by free carriers or by a nearby defect of the other sign. The initial-state part is from the Kohn–Sham core level in the ground state, and the screening part is the rest, which is negative where the electrons screen the hole better than at the reference. The final state is the one that an SCF with a closed shell reached, and there are no satellites, widths or intensities. Few atoms lie beside a dilute defect, so a shift doesn't show that its peak could be seen. A small v is a vacancy.", "lab_check": "This method missed its lab check, whose mark was a mean miss of 25%. On 36 shifts of a host's atom with one or two known bonds changed, r²SCAN's mean miss was 0.63 eV, or 56% of the measured shifts' mean size (59% in HSE06 and 52% in PBEsol). Of the 34 that were measured at 0.3 eV or more, it gave 33 the right sign and 1 almost no shift, but it gave the smaller shift of Si–H in silicon the wrong sign. All are lines of O, C, Si, Ge or As, so no metal's line was checked, and none was measured at a lone defect in a bulk crystal. They are of the same bond at a surface, at an interface or in a film, where its strain, screening and charge differ. Our shift was too large in 13 of the 14 where our defect was charged (mostly O–H), and too small in 15 of the 22 where it was neutral. On 6 shifts between two forms of a guest, mostly in heavily doped or implanted samples, r²SCAN's mean miss was 2.55 eV (89%), with every sign right. Most of that miss is from two shifts in SiO₂ between forms of opposite charge, which it made about 2.5 times too large.", "known_error": "In our tests in r²SCAN, a cell about twice as large moved 35 shifts at 16 charged defects by a mean 0.02 eV (1.5% of their mean size) and at most 0.08, and 12 shifts at 6 neutral ones by a mean 0.04 eV (6%) and at most 0.15, at a deep defect in silicon. A cutoff of 600 eV with harder PAW files for the light elements moved 20 shifts by a mean 0.01 eV (0.7%). Like atoms' core levels in the perfect cells differ by up to 0.04 eV, and mostly by under 0.01, so a shift of under 0.1 eV means little. Searching 61 defects again, with three times the random moves, found a lower state at 7 of their 183 stable charges (4%).", "notes": ["In the search for starts, the same atoms had a lower state as another defect, so this one is metastable.", "With one k-point, atoms that should be alike beside a deep defect in silicon can differ in their places and shifts, and the most shifted of them is the one given. This host's narrow gap probably gives it the same error.", "In our tests on a few gas molecules, the frozen core of this PAW file for Si made Si 2p shifts about 10% larger than all-electron ΔSCF's in PySCF with bonds to F or Cl, and about 20% with bonds to O."], "lines": [{"line": "F 1s", "atom": "F1", "which": "the defect's own F", "neighbours_in_r²SCAN": "1 Si at 1.69 Å and 1 Ge at 1.97 Å", "against": "the line of F_i(-1) in the same crystal", "shift_eV": {"r²SCAN": 3.43, "HSE06": 3.54, "PBEsol": 3.15}, "agreement_between_methods": "The three methods agree on the sign. They span 0.39 eV, or 12% of their mean size.", "parts_in_r²SCAN_eV": {"initial_state": 2.91, "screening": 0.52}, "alignment_and_images_included_in_r²SCAN_eV": 0.38, "reference_sites_in_r²SCAN": [{"neighbours": "1 Si at 1.85 Å", "Bader_charge_e": -0.93}]}, {"line": "Si 2p", "atom": "Si2", "which": "the Si whose bonds the defect changes most, or one of several such, which is on or near a site of its own, 1.7 Å from the nearest part of the defect", "neighbours_in_r²SCAN": "1 F at 1.69 Å and 3 Ge at 2.37 Å", "against": "the line of Si in the perfect crystal", "shift_eV": {"r²SCAN": 1.36, "HSE06": 1.4, "PBEsol": 1.21}, "agreement_between_methods": "The three methods agree on the sign. They span 0.19 eV, or 14% of their mean size.", "parts_in_r²SCAN_eV": {"initial_state": 1.13, "screening": 0.23}, "alignment_and_images_included_in_r²SCAN_eV": 0.21, "reference_sites_in_r²SCAN": [{"neighbours": "4 Ge at 2.40 Å", "Bader_charge_e": 0.35}]}, {"line": "Ge 2p", "atom": "Ge3", "which": "the Ge whose bonds the defect changes most, or one of several such, which is on or near a site of its own, 2.0 Å from the nearest part of the defect", "neighbours_in_r²SCAN": "1 F at 1.97 Å and 3 Si at 2.37 Å", "against": "the line of Ge in the perfect crystal", "note": "With the hole the far atoms feel only part of the charge that they do of a hole in the perfect crystal (58% in PBEsol). So some charge may have fallen towards that hole, or another final state may lie close by, and this shift is less sure.", "shift_eV": {"r²SCAN": 1.11, "HSE06": 1.24, "PBEsol": 0.93}, "agreement_between_methods": "The three methods agree on the sign. They span 0.31 eV, or 28% of their mean size.", "parts_in_r²SCAN_eV": {"initial_state": 1.11, "screening": 0.0}, "alignment_and_images_included_in_r²SCAN_eV": 0.21, "reference_sites_in_r²SCAN": [{"neighbours": "4 Si at 2.40 Å", "Bader_charge_e": -0.35}]}], "structure_in_r²SCAN": {"shape": "One F lies between the sites, with 1 Si at 1.69 Å and 1 Ge at 1.97 Å. Of the host's other atoms, these have drawn apart: Si–Ge from 2.40 to 3.65 Å.", "largest_force_eV_per_Å": 0.03, "triplet_above_the_closed_shell_at_this_structure_and_k_point_eV": 1.02, "references": {"F_i(-1)": "One F lies between the sites, with 1 Si at 1.85 Å."}, "primitive_cell_Å": ["2.7734 -2.7734 0.0000", "-2.7734 0.0000 -2.7734", "2.7734 2.7734 0.0000"], "supercell_matrix": [[3, 6, 3], [3, 0, 3], [3, 0, -3]], "nearest_image_Å": 16.6}, "run_times": ["r²SCAN relaxation in VASP, with core levels and a triplet's single point, 2 runs (217 atoms): 1,229 to 2,379 s each on 16 vCPUs (AMD EPYC, Intel Xeon).", "r²SCAN relaxation of the perfect cell in VASP, with core levels (216 atoms): 697 s on 16 vCPUs (AMD EPYC).", "r²SCAN single point in VASP, and its Bader charges in critic2, 3 runs (216 to 217 atoms): 845 to 3,479 s each on 16 vCPUs (AMD EPYC).", "r²SCAN single points without a core hole and with each, in VASP, from a semilocal warm-up, 5 runs (216 to 217 atoms): 849 to 2,527 s each on 16 vCPUs (AMD EPYC, Intel Xeon).", "HSE06 single point without a core hole, in VASP, from a semilocal warm-up, 5 runs (216 to 217 atoms): 1,021 to 5,709 s each on 16 vCPUs (AMD EPYC, Intel Xeon).", "HSE06 single point with a core hole, in VASP, from a semilocal warm-up, 6 runs (216 to 217 atoms): 1,402 to 2,003 s each on 16 vCPUs (AMD EPYC, Intel Xeon).", "PBEsol single points without a core hole and with each, in VASP, from a semilocal warm-up, 5 runs (216 to 217 atoms): 280 to 700 s each on 16 vCPUs (AMD EPYC, Intel Xeon).", "PBEsol single point without a core hole, in VASP, from a semilocal warm-up (216 atoms): 227 s on 16 vCPUs (Intel Xeon)."]}